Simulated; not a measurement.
{"formula": "BiCrO4", "space_group": "Cmmm", "property": "effective masses", "method": {"name": "r²SCAN+U without spin–orbit coupling or phonons, as the bare bands' conductivity masses, averaged over each edge's carriers at 300 K", "program": "The DFT code and BoltzTraP2 26.3.1"}, "notes": ["A carrier's mass is the harmonic mean over directions.", "The distance to the next band is the least at one k-point, among the states within 0.1 eV of the edge.", "The masses are averaged over magnetic domains.", "Spin–orbit coupling on its heavy atoms can change the masses markedly.", "The moments are held in their order, which a real crystal may have lost at 300 K. Another order, even of nearly the same energy, can halve or double a heavy mass.", "These masses can depend strongly on the U, and with the same U two codes differed by a quarter in one of our tests. Real carriers in such a crystal may hop as small polarons, which are left out.", "The remaining notes are on the crystal's structure and ground state.", "In our tests on oxides, the gap in r²SCAN with a U missed measured ones by 0.5 eV on average, and was about as often too wide as too narrow.", "r²SCAN+U can choose the wrong magnetic order, or give one to a crystal that really has none."], "caution": "Some of these results are doubtful; see the notes after them.", "values": {"electron_mass_mₑ": 0.56, "electron_masses_by_direction_mₑ": {"along a": 0.43, "along b": 0.58, "along c": 0.75}, "electron_density_of_states_mass_mₑ": 0.58, "effective_density_of_conduction_states_at_300_K_per_cm3": 1.1e+19, "distance_to_the_next_conduction_band_of_its_spin_eV": 1.48, "hole_mass_mₑ": 3.3, "hole_masses_by_direction_mₑ": {"along c": 1.7, "along b": 6.0, "along a": 6.9}, "hole_density_of_states_mass_mₑ": 3.9, "effective_density_of_valence_states_at_300_K_per_cm3": 1.9e+20, "distance_to_the_next_valence_band_of_its_spin_eV": 0.63}, "structure": {"cell": {"a": 6.545, "b": 6.675, "c": 3.232}, "sites": [["Bi", "2a", 0, 0, 0], ["Cr", "2c", 0.5, 0, 0.5], ["O", "4g", 0.3169, 0, 0], ["O", "4j", 0, 0.2044, 0.5]], "relaxed_in": "r²SCAN+U (U = 1 eV on Cr)", "starting_structure": "a calculated one from the Open Quantum Materials Database"}, "ground_state": {"method": "r²SCAN+U", "program": "dft", "energy_above_hull_meV_per_atom": 145, "magnetic_order": "antiferromagnetic"}, "notes_on_the_results": {"notes": ["The gap of these bands, 0.11 eV, is well under HSE06's, 1.21, but HSE06 can overstate the gaps of such compounds, so either may be the nearer.", "The real crystal may be a metal, without these band edges.", "The magnetic cell is twice as large as the crystal's primitive cell. That folds the bands, so the next band can be the same one, brought from another wavevector.", "The remaining notes are on the crystal's structure and ground state.", "Another structure of this formula, one built by analogy with a form of BiVO₄, in space group I4_1/a, lies 83 meV per atom below the crystal.", "In its magnetic order, a distortion shifts atoms by up to 0.01 Å, which is averaged out in the structure that is given."], "on_the_method": {"known_error": "We have no test on magnets or on bands as narrow as its holes', whose masses depend strongly on the functional and the U, and whose real carriers often hop as small polarons."}}, "run_times": {"this_property": ["r²SCAN+U single point with band energies, 5 runs (12 atoms, 648 k-points, spin-polarised): from 16 s (bands at 110 k-points) to 59 s (bands at 278 k-points) on 16 vCPUs, summing to 2.9 min.", "BoltzTraP2, band interpolation and Boltzmann transport (12 atoms, 4 bands, 602 irreducible k-points): 6 s on 4 vCPUs (AMD EPYC).", "Together these used 47 vCPU-minutes."]}}